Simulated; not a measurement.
{"property": "core-level binding energies and their shifts (XPS)", "surface": "α-cristobalite SiO₂(101) with 4.9 single silanols per nm²", "species": "What this step leaves on the surface.", "step": "Oxidant's insertion, on α-cristobalite SiO₂(101) with 4.9 single silanols per nm²: first Si₃H₈ binds at O–H and loses SiH₃ as SiH₄; and in this step O₃ enters the grafted atom's bond to H", "equation": "O–SiH₂(SiH₃)* + O₃ → O–SiH(SiH₃)(OOOH)*", "notation": "A star marks what is bound to the surface. The atoms before a grafted atom count the surface's hydrogens that its ligands have taken, and it may be bonded to more. SiH₃ is silyl.", "molecules": ["Si₃H₈, trisilane", "O₃, ozone"], "structure_from": "r²SCAN+rVV10 in our DFT code relaxed it, after a search with a learned potential. In that functional the step's energy is -3.98 eV, where a negative one is downhill. That doesn't show that the step occurs, and the product may have lower forms.", "slab": "The slab was cut from the bulk crystal, with two sheets of tetrahedra. Its lowest layers are held at the bulk's places, and their cut bonds are capped with H. Its top was annealed with the learned potential PET-MAD-S 1.6, and r²SCAN+rVV10 then chose among several forms. Here its cell has 67 O, 34 Si and 20 H in all, on 1.63 nm², which makes 0.61 of the added species per nm².", "definition": "A binding energy is the energy that takes one electron out of that atom's core shell, with the other electrons relaxed and the nuclei held, as in the main line of an X-ray photoelectron spectrum (XPS). It counts from the clean face's vacuum level, with the substrate's own lines held where they are on the clean face, as spectra are aligned in practice. A measured spectrum counts from the sample's Fermi level, and so lies several eV lower, so it's the distances between the lines here, the substrate's included, that compare with one. A shift is this line less the other, so that a positive one is a higher binding energy. Its initial-state part is the change in the depth of the shell's Kohn–Sham level without a hole, and its final-state part is the rest, which is negative where the hole is better screened. Satellites, multiplets and vibrations are left out.", "method": "Plane-wave PAW DFT in VASP 6.6.1, in r²SCAN, HSE06 and PBEsol, all on that one structure, with a cutoff of 450 eV, real-space projectors, Gaussian smearing of 0.05 eV, the Γ point, and the Coulomb kernel cut off across the vacuum. The PAW files are O, Si_GW and H. Each energy is the difference of two self-consistent total energies, with and without the hole (ΔSCF). The hole is spherical and has no spin, and the rest of the core is frozen. The runs have no spin. The electron leaves the slab. Our own classical correction turns the thin slab, with a hole in every cell, into a thick solid with one hole. It treats the hole as a charge in a layered dielectric (after Komsa and Pasquarello, Phys. Rev. Lett. 110, 095505, 2013), whose permittivity is the slab's own answer to a field in r²SCAN. With a hole the bands' fillings are held, with few or no empty bands, so VASP's warnings of too few bands and of their order are expected. The energy is minimised until a step gains under 3 meV, or for at most 16 steps (twice, if those still gain over 30), in PBEsol from the ground state's orbitals, and then in each other functional from the last one's. That aims at the state which grows out of the ground state, though where the hole pulls an empty level down, electrons can drift into it. Charges are Bader's, from critic2, and count the hole's own. They're only a rough guide to a shift, since a hole makes its atom's basin swell, and the border between two atoms of one element moves easily. So a species' gain of Bader electrons overstates what the hole draws from the slab, most of all where its atom is bonded to the surface. A bond here is a distance within about 0.4 Å of the sum of two covalent radii. For H that is 0.3 Å, so a line's fragment may be named without an H that bridges to the surface.", "scale": "The calculation gives only differences, so each functional is made to match one measured line of each element, which no shift depends on: Si 2p3/2 at 107.1 eV in SiH4 gas (our estimate from the 107.3 eV that Ozaki et al., 2016 give for Si 2p, which we take for the doublet's centre); O 1s at 539.9 eV in H2O gas (as given by Ozaki et al., 2016).", "known_errors": "Our lab check was on OH, water and small molecules on oxides, half of them on TiO₂. r²SCAN missed 14 measured shifts between two lines of one element in one sample by 0.30 eV on average, or 11% of their mean size (HSE06 by 0.31 eV and PBEsol by 0.29 eV), and by 1.1 at most, and had the right sign in 14 of the 14 of 0.2 eV or more. It missed 4 distances between lines of unlike elements by 0.34 eV on average, or 0.16% (HSE06 by 0.26 eV and PBEsol by 0.53 eV), and by 0.5 at most. That met our own marks. It had no case like this one, with such a species on this sort of substrate, so these values' errors may be larger. On the molecules by which we chose the PAW files, r²SCAN's shifts differed on average from those of all-electron PySCF, whose whole core relaxes, by 0.18 eV for Si (7%; 6 molecules; 0.11 eV in the final-state part alone) and 0.03 eV for O (2%; 8 molecules; 0.05 eV in the final-state part alone). In tests on a few insulators and semiconductors, a line moved by 0.03 eV on average and 0.16 at most with the holes twice as far apart, at the same coverage (21 holes, in PBEsol); by 0.03 eV on average and 0.10 at most with a thicker slab (9 holes, in PBEsol); by 0.01 eV on average and 0.08 at most with a finer k-mesh (15 holes, in PBEsol); by 0.03 eV on average and 0.13 at most with a cutoff of 600 eV and exact projectors (9 holes, in r²SCAN). Between our thin slabs of one compound, the distance of the substrate's own lines from each other varies by up to about 0.4 eV (0.7 in SrTiO₃). No shift of a surface species from a free molecule was checked against measurements, and such a one also has the error of the face's vacuum level. The lines are for this coverage, and include the field of the species in the other cells. In three PBEsol tests outside metals, a quarter of the coverage moved a line by 0.14 to 0.37 eV, or 14 to 27% of the species' change to the vacuum level. A line also depends on its structure: bonds 0.02 Å shorter moved one molecule's Hf 4f by 0.22 eV.", "substrate": {"about": "Its own lines are of a hole on one atom near the clean slab's middle, which is only 4 Å under its outermost atoms, moved by their initial-state shifts to the mean of that element's atoms there.", "binding_energy_eV": {"Si 2p3/2": {"r²SCAN": 108.64, "HSE06": 108.69, "PBEsol": 108.4}, "O 1s": {"r²SCAN": 537.97, "HSE06": 537.95, "PBEsol": 537.94}}, "electronic_permittivity_in_the_slab's_middle_in_r²SCAN": 2.2, "change_of_the_vacuum_level_from_the_clean_face's_in_r²SCAN_eV": 0.06}, "lines": [{"line": "Si 2p3/2", "atom": "Si1", "which_is": "Si in H5O3Si2, bonded to H, O and Si, and to O of the surface", "atoms_like_it_with_itself": 1, "bond_lengths_ang": {"H": [1.48], "O": [1.68], "Si": [2.35], "surface O": [1.63]}, "height_over_the_clean_face's_outermost_heavy_atom_ang": 1.6, "binding_energy_eV": {"r²SCAN": 107.32, "HSE06": 107.39, "PBEsol": 107.22}, "shifts": [{"from": "the substrate's own line", "eV": {"r²SCAN": -1.33, "HSE06": -1.3, "PBEsol": -1.18}, "initial-state_part_in_r²SCAN_eV": -0.94, "final-state_part_in_r²SCAN_eV": -0.39}, {"from": "free Si3H8's Si bonded to 2 H and 2 Si", "eV": {"r²SCAN": 1.15, "HSE06": 1.19, "PBEsol": 0.96}, "initial-state_part_in_r²SCAN_eV": 1.35, "final-state_part_in_r²SCAN_eV": -0.2}], "in_r²SCAN": {"bader_charge_without_and_with_the_hole_e": [2.1, 1.74], "species'_gain_of_bader_electrons_with_the_hole": 0.22, "correction_for_the_hole's_images_already_included_eV": 2.21}}, {"line": "O 1s", "atom": "O2", "which_is": "O in H5O3Si2, bonded to H and O", "atoms_like_it_with_itself": 1, "bond_lengths_ang": {"H": [0.99], "O": [1.41]}, "hydrogen_bonds": ["accepted from O, 1.95 Å from the H", "donated to O, 1.75 Å from the H"], "height_over_the_clean_face's_outermost_heavy_atom_ang": 1.1, "doubt": "Its energy was slow to settle, probably as electrons drifted into a level that the hole pulls down. So every functional's value may include some or all of that transfer, and a measured line may be split, or lie higher. ", "binding_energy_eV": {"r²SCAN": 539.39, "HSE06": 539.5, "PBEsol": 539.33}, "shifts": [{"from": "the substrate's own line", "eV": {"r²SCAN": 1.42, "HSE06": 1.55, "PBEsol": 1.39}, "initial-state_part_in_r²SCAN_eV": 1.6, "final-state_part_in_r²SCAN_eV": -0.18}, {"from": "free O3's O bonded to O", "eV": {"r²SCAN": -2.36, "HSE06": -2.26, "PBEsol": -2.44}, "initial-state_part_in_r²SCAN_eV": -0.98, "final-state_part_in_r²SCAN_eV": -1.38}], "in_r²SCAN": {"bader_charge_without_and_with_the_hole_e": [-0.63, -0.39], "species'_gain_of_bader_electrons_with_the_hole": 0.12, "correction_for_the_hole's_images_already_included_eV": 2.19}}, {"line": "Si 2p3/2", "atom": "Si3", "which_is": "Si in H5O3Si2, bonded to 3 H and Si", "atoms_like_it_with_itself": 1, "bond_lengths_ang": {"H": [1.48, 1.48, 1.49], "Si": [2.35]}, "height_over_the_clean_face's_outermost_heavy_atom_ang": 1.7, "binding_energy_eV": {"r²SCAN": 105.99, "HSE06": 106.04, "PBEsol": 105.98}, "shifts": [{"from": "the substrate's own line", "eV": {"r²SCAN": -2.66, "HSE06": -2.65, "PBEsol": -2.42}, "initial-state_part_in_r²SCAN_eV": -2.14, "final-state_part_in_r²SCAN_eV": -0.52}, {"from": "free Si3H8's Si bonded to 3 H and Si", "eV": {"r²SCAN": -0.46, "HSE06": -0.42, "PBEsol": -0.5}, "initial-state_part_in_r²SCAN_eV": 0.12, "final-state_part_in_r²SCAN_eV": -0.58}], "in_r²SCAN": {"bader_charge_without_and_with_the_hole_e": [2.1, 0.82], "species'_gain_of_bader_electrons_with_the_hole": 0.09, "correction_for_the_hole's_images_already_included_eV": 2.23}}, {"line": "O 1s", "atom": "O4", "which_is": "O in H5O3Si2, bonded to O and Si", "atoms_like_it_with_itself": 1, "bond_lengths_ang": {"O": [1.48], "Si": [1.68]}, "hydrogen_bonds": ["accepted from O, 2.22 Å from the H"], "height_over_the_clean_face's_outermost_heavy_atom_ang": 1.8, "doubt": "Its energy was slow to settle, probably as electrons drifted into a level that the hole pulls down. So every functional's value may include some or all of that transfer, and a measured line may be split, or lie higher. ", "binding_energy_eV": {"r²SCAN": 538.48, "HSE06": 538.63, "PBEsol": 538.46}, "shifts": [{"from": "the substrate's own line", "eV": {"r²SCAN": 0.51, "HSE06": 0.68, "PBEsol": 0.52}, "initial-state_part_in_r²SCAN_eV": 1.15, "final-state_part_in_r²SCAN_eV": -0.64}, {"from": "free O3's O bonded to O", "eV": {"r²SCAN": -3.26, "HSE06": -3.12, "PBEsol": -3.31}, "initial-state_part_in_r²SCAN_eV": -1.43, "final-state_part_in_r²SCAN_eV": -1.83}], "in_r²SCAN": {"bader_charge_without_and_with_the_hole_e": [-0.85, -0.5], "species'_gain_of_bader_electrons_with_the_hole": 0.11, "correction_for_the_hole's_images_already_included_eV": 2.22}}, {"line": "O 1s", "atom": "O5", "which_is": "O in H5O3Si2, bonded to 2 O", "atoms_like_it_with_itself": 1, "bond_lengths_ang": {"O": [1.41, 1.48]}, "height_over_the_clean_face's_outermost_heavy_atom_ang": 2.2, "doubt": "Its energy was slow to settle, probably as electrons drifted into a level that the hole pulls down. So every functional's value may include some or all of that transfer, and a measured line may be split, or lie higher. ", "binding_energy_eV": {"r²SCAN": 540.44, "HSE06": 540.64, "PBEsol": 540.41}, "shifts": [{"from": "the substrate's own line", "eV": {"r²SCAN": 2.47, "HSE06": 2.69, "PBEsol": 2.47}, "initial-state_part_in_r²SCAN_eV": 3.1, "final-state_part_in_r²SCAN_eV": -0.63}, {"from": "free O3's O bonded to 2 O", "eV": {"r²SCAN": -6.86, "HSE06": -6.89, "PBEsol": -6.84}, "initial-state_part_in_r²SCAN_eV": -4.49, "final-state_part_in_r²SCAN_eV": -2.37}], "in_r²SCAN": {"bader_charge_without_and_with_the_hole_e": [-0.03, 0.03], "species'_gain_of_bader_electrons_with_the_hole": 0.11, "correction_for_the_hole's_images_already_included_eV": 2.22}}, {"line": "O 1s", "atom": "O6", "which_is": "surface O bonded to Si, and to Si of the species", "atoms_like_it_with_itself": 1, "bond_lengths_ang": {"Si": [1.61], "species Si": [1.63]}, "height_over_the_clean_face's_outermost_heavy_atom_ang": 0.1, "binding_energy_eV": {"r²SCAN": 537.78, "HSE06": 537.75, "PBEsol": 537.78}, "shifts": [{"from": "the substrate's own line", "eV": {"r²SCAN": -0.19, "HSE06": -0.21, "PBEsol": -0.16}, "initial-state_part_in_r²SCAN_eV": -0.1, "final-state_part_in_r²SCAN_eV": -0.09}], "in_r²SCAN": {"bader_charge_without_and_with_the_hole_e": [-1.63, -0.92], "correction_for_the_hole's_images_already_included_eV": 2.11}}], "agreement_of_the_functionals": {"shifts_whose_sign_they_agree_on": 11, "shifts_whose_sign_they_disagree_on": 0, "their_mean_span": "0.15 eV, or 7% of the shifts' mean size"}, "clean_face's_top_atoms'_binding_energies_in_r²SCAN_eV": ["O bonded to H and Si, 0.3 Å deep: 538.52", "Si bonded to 4 O, 1.4 Å deep: 108.74", "O bonded to 2 Si, 1.3 Å deep: 538.13", "Si bonded to 4 O, 1.8 Å deep: 108.64", "O bonded to 2 Si, 1.9 Å deep: 538.04", "Si bonded to 4 O, 2.3 Å deep: 108.73", "O bonded to 2 Si, 2.9 Å deep: 537.98", "Si bonded to 4 O, 2.9 Å deep: 108.63"], "structure": {"about": "In Å, with z along the outward normal. The atoms with lines are numbered, and the rest of the species and the slab's nearest atoms follow.", "cell_ang": [[12.857, 0.0, 0.0], [-2.052, 12.692, 0.0], [0.0, 0.0, 22.0]], "atoms": ["Si1 0.00 0.00 0.00", "O2 -2.30 -1.97 -0.44", "Si3 2.27 0.59 0.10", "O4 -0.07 -1.66 0.24", "O5 -1.43 -2.07 0.66", "O6 -0.64 0.33 -1.46", "H -0.86 0.64 1.02", "H -1.94 -2.67 -1.03", "H 2.32 2.08 0.07", "H 2.86 0.11 1.38", "H 3.03 0.05 -1.05", "Si -0.41 0.91 -2.95", "O -0.64 -3.55 -1.80", "H -3.49 -0.65 -1.24", "H 0.13 -3.19 -1.34", "O -1.74 1.72 -3.35", "O 0.87 1.89 -2.90", "O -0.21 -0.29 -4.02", "O -3.41 -2.26 -3.41", "O 4.60 -1.39 -2.89", "O -4.07 -0.19 -1.87", "O 2.01 -1.45 -3.33", "Si -0.58 -4.06 -3.35", "Si 3.30 -2.35 -2.96", "O 2.97 -3.04 -1.53", "O 3.38 1.99 -3.63", "O -2.09 -4.46 -3.75", "Si -3.56 -3.81 -3.87", "O 5.14 3.01 -1.90"]}, "run_times": ["the ground state of a slab in VASP, in PBEsol and then r²SCAN and then HSE06, with its answer to a field (121 atoms): 1,259 s on 16 vCPUs (Intel Xeon).", "a core hole of a slab in VASP, in PBEsol and then r²SCAN and then HSE06, 6 runs (121 atoms): 631 to 1,057 s each on 16 vCPUs (AMD EPYC, Intel Xeon)."]}